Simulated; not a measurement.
{"material": "amorphous SiO₂/largely crystalline HfO₂ with an oxide layer of 50% Ca and 50% Sn", "family": "dipole layers between amorphous silica and largely crystalline hafnia", "design": {"dopant": "Sn", "codopant": "Ca", "share": 50}, "added_cations_1e14_per_cm2": {"Ca": 3.63, "Sn": 3.63}, "method": "Learned potentials made this structure. NEP89 quenched the two films, and PET-MAD relaxed them, and then, with every mass set to 25 u, melted the middle of the stack at 5000 K, held it at 3200 K for 4.5 ps, cooled it to 1400 K in 9 ps and then to 100 K, and relaxed it. r²SCAN at 500 eV (PAW, Γ point, dipole correction) then relaxed it for up to 12 steps, towards 0.12 eV/Å. Atoms tagged 0 stayed where the potentials put them, and those tagged 2 moved as one body. The undoped stacks' and crystalline oxides' values were calculated beforehand in the DFT code, with the same PAW files. A threshold shift is the vacuum step of a blank, which is the same stack with a layer of HfO₂, less this stack's.", "check_against_measurements": "This method missed its check: for six elements, differences between mean shifts were 0.32 V off, where 0.25 was allowed and predicting no change gives 0.44. That supports a large change's direction, and not its size. The other quantities are unchecked. No measured shift was compared for Ca. No measured shift was compared for Sn.", "limits": "There is no silicon channel, gate metal or fixed charge, and the layer was put at the interface by hand. The potentials have no explicit long-range electrostatics. PET-MAD's energies favour large dipoles more than r²SCAN's do, so it probably exaggerates differences between layers. The slab's free faces can set its gap. The melt's height is fixed by an assumed volume for each oxide, which the added thickness mostly repeats.", "note": "This is one small glass. Its step scatters from glass to glass by 0.6 to 1.2 V, depending on the layer, so only the mean of many is a prediction. A state's shares are as the DFT code divides it among the atoms, and another division would give other shares.", "zero_of_the_shifts": "The blank only adds HfO₂ to HfO₂, which should shift nothing, yet its vacuum step lies 0.26 ± 0.05 V from that of the stack with no layer, for an unknown cause. So the zero of these shifts is unsure by about that much, and those from the blank were mostly more negative than the measured ones.", "threshold_shift_of_all_cells_V": {"mean": -0.522, "standard_error": 0.074, "cells": 123, "mean_from_the_stack_with_no_layer": -0.273}, "r2SCAN": {"vacuum_step_hafnia_less_silica_eV": -2.337, "slab_gap_eV": 3.068, "highest_filled_state_shares": {"Si": 0.02, "O": 0.95, "Hf": 0.01, "Ca": 0.01, "Sn": 0.01}, "lowest_empty_state_shares": {"Si": 0.01, "O": 0.54, "Hf": 0.19, "Ca": 0.01, "Sn": 0.26}, "threshold_shift_V": 0.811, "largest_force_left_eV_per_angstrom": 0.078, "dopants": {"Ca": {"effective_coordination_number": 4.45, "oxygen_bond_angstrom": 2.324, "share_of_its_oxygens_on_Si": 0.41, "share_of_its_oxygens_on_Hf": 0.71}, "Sn": {"effective_coordination_number": 4.61, "oxygen_bond_angstrom": 2.017, "share_of_its_oxygens_on_Si": 0.56, "share_of_its_oxygens_on_Hf": 0.56}}, "Si_O_Si_bridges": 38, "oxygens_on_one_Si": 20, "O_O_bonds": 0}, "structure_from_the_learned_potentials": {"cell_angstrom": [10.5, 10.5, 29.0], "elements": "Si Si O O Si O Si O Si Si O O O O O O Si O O Si O O Si O O O O O Si O O O O Si O O Si Si O O Si O Si Si O O Si Si O O O O O O Si O O O O O O O Si O O Si O Si Si O O Si O O O Hf Hf O Hf Hf O Hf Hf O O O O O O Hf O O O O O O O O O Hf Hf O O O Hf Hf O O O Hf O O O O Hf O Hf O O Hf Hf O Hf Hf Hf Hf O O O O O Hf O Hf O O O O O Hf O O O Hf Ca O Ca Ca O O O Sn O O Ca Sn Sn O Sn O O O O O", "tags": "10101111000111100010000110110000000110011110001110101001110001100001000111221222111212212211122122212112111212222121112212112121112222112121112211111111111111111111", "positions_angstrom": [[9.555, 2.471, 12.004], [3.743, 7.962, 6.153], [8.115, 5.893, 12.692], [6.683, 7.696, 8.048], [1.93, 3.853, 16.589], [1.267, 7.902, 9.436], [6.162, 8.444, 11.167], [2.702, 5.615, 9.21], [7.82, 4.75, 7.206], [2.595, 2.684, 7.482], [5.491, 1.182, 6.319], [3.314, 0.585, 12.996], [0.335, 6.428, 13.568], [4.861, 8.566, 12.061], [6.265, 9.63, 10.038], [7.615, 5.301, 8.724], [2.109, 6.927, 8.462], [10.08, 1.79, 8.318], [6.265, 6.969, 10.426], [6.416, 6.373, 8.932], [4.412, 10.348, 8.281], [3.906, 3.559, 7.801], [4.159, 0.345, 6.745], [7.988, 2.834, 12.18], [9.609, 7.008, 10.598], [9.396, 4.462, 7.042], [4.808, 2.8, 12.537], [4.475, 0.979, 10.62], [6.806, 7.455, 6.436], [1.114, 6.364, 7.33], [6.284, 1.548, 8.815], [2.072, 2.208, 8.918], [2.573, 7.153, 5.3], [4.028, 4.717, 8.922], [5.128, 5.672, 8.269], [10.296, 2.836, 10.578], [10.134, 8.139, 9.569], [6.64, 1.864, 7.25], [7.368, 5.939, 6.18], [2.859, 4.675, 12.396], [4.829, 9.905, 16.613], [10.411, 3.268, 13.111], [0.086, 10.243, 11.428], [9.496, 8.738, 6.508], [3.752, 9.564, 5.852], [1.523, 3.654, 6.809], [4.589, 1.115, 12.205], [0.629, 1.851, 9.567], [4.529, 4.232, 10.388], [0.493, 5.216, 5.113], [7.469, 8.667, 12.168], [6.892, 3.44, 6.973], [9.713, 0.853, 12.24], [9.544, 8.254, 8.069], [1.056, 6.641, 5.738], [0.571, 4.135, 17.427], [9.686, 9.54, 10.262], [1.112, 0.6, 10.492], [3.296, 7.754, 7.717], [2.926, 1.389, 6.591], [8.011, 1.134, 6.852], [0.653, 9.05, 12.353], [4.384, 4.325, 11.997], [10.473, 7.84, 5.555], [5.292, 7.533, 5.82], [9.605, 1.288, 6.824], [10.063, 10.273, 6.443], [5.398, 0.345, 9.457], [0.107, 3.94, 6.105], [7.954, 8.522, 5.966], [10.096, 2.412, 5.716], [6.791, 5.744, 13.552], [8.826, 4.743, 19.309], [7.452, 9.231, 16.162], [1.946, 3.934, 22.07], [8.666, 0.432, 23.452], [7.404, 3.32, 19.071], [4.665, 7.438, 21.877], [3.419, 0.435, 23.462], [6.08, 2.184, 22.352], [6.922, 4.391, 14.545], [7.142, 9.592, 14.099], [2.269, 0.764, 18.201], [9.917, 3.937, 21.866], [0.565, 2.17, 20.088], [9.916, 0.436, 21.87], [4.715, 2.188, 23.828], [5.917, 9.2, 20.252], [4.665, 0.438, 21.874], [0.833, 5.685, 22.352], [0.892, 9.3, 20.266], [5.453, 5.97, 16.476], [8.386, 1.565, 19.105], [9.914, 7.436, 21.867], [1.946, 7.437, 22.072], [3.25, 10.414, 16.605], [9.964, 2.187, 23.826], [7.524, 9.186, 23.876], [7.523, 5.68, 23.881], [5.788, 4.001, 16.356], [6.08, 9.185, 22.354], [3.482, 1.875, 19.505], [5.599, 0.369, 17.734], [2.273, 2.185, 23.887], [9.0, 6.991, 18.978], [9.833, 0.235, 19.686], [4.988, 8.35, 17.179], [2.274, 9.185, 23.887], [3.121, 4.93, 16.74], [3.418, 7.435, 23.464], [7.195, 0.434, 22.06], [4.665, 3.942, 21.876], [1.945, 0.435, 22.074], [0.367, 0.334, 17.988], [0.832, 2.184, 22.356], [2.372, 4.427, 19.536], [5.327, 7.348, 19.682], [5.69, 5.502, 20.308], [9.964, 9.181, 23.826], [8.669, 7.431, 23.453], [0.412, 4.093, 19.397], [7.522, 2.182, 23.875], [4.946, 0.41, 19.711], [3.459, 6.921, 16.636], [0.832, 9.184, 22.355], [7.023, 7.376, 16.508], [7.196, 3.935, 22.062], [6.996, 7.059, 18.609], [7.477, 3.186, 17.092], [6.05, 0.667, 12.809], [7.192, 7.433, 22.068], [3.418, 3.934, 23.463], [9.964, 5.682, 23.823], [8.668, 3.932, 23.451], [3.538, 6.902, 19.01], [5.955, 2.244, 20.248], [4.715, 5.686, 23.838], [9.035, 8.579, 14.182], [2.272, 5.685, 23.883], [4.163, 3.78, 19.856], [0.447, 6.292, 19.744], [6.664, 7.102, 14.488], [4.717, 9.187, 23.832], [6.078, 5.682, 22.36], [3.244, 1.598, 14.944], [9.005, 6.931, 17.019], [7.845, 0.817, 16.912], [0.268, 7.766, 15.503], [1.774, 3.671, 14.972], [1.645, 7.717, 17.39], [5.422, 5.349, 12.707], [9.297, 7.507, 12.503], [5.275, 2.488, 15.189], [7.826, 0.951, 14.671], [2.957, 8.753, 13.031], [1.171, 4.694, 13.382], [6.796, 2.388, 13.713], [5.261, 9.946, 15.066], [1.818, 7.839, 19.345], [5.416, 3.82, 18.328], [3.313, 9.791, 19.226], [8.998, 8.956, 19.241], [2.727, 7.485, 14.969], [2.483, 2.386, 17.007]]}, "structure_after_r2SCAN": {"cell_angstrom": [10.5, 10.5, 29.0], "elements": "Si Si O O Si O Si O Si Si O O O O O O Si O O Si O O Si O O O O O Si O O O O Si O O Si Si O O Si O Si Si O O Si Si O O O O O O Si O O O O O O O Si O O Si O Si Si O O Si O O O Hf Hf O Hf Hf O Hf Hf O O O O O O Hf O O O O O O O O O Hf Hf O O O Hf Hf O O O Hf O O O O Hf O Hf O O Hf Hf O Hf Hf Hf Hf O O O O O Hf O Hf O O O O O Hf O O O Hf Ca O Ca Ca O O O Sn O O Ca Sn Sn O Sn O O O O O", "tags": "10101111000111100010000110110000000110011110001110101001110001100001000111221222111212212211122122212112111212222121112212112121112222112121112211111111111111111111", "positions_angstrom": [[9.536, 2.409, 11.996], [3.743, 7.962, 6.153], [8.1, 5.783, 12.657], [6.683, 7.696, 8.048], [1.875, 3.662, 16.591], [1.264, 7.891, 9.445], [6.151, 8.422, 11.148], [2.708, 5.62, 9.218], [7.82, 4.75, 7.206], [2.595, 2.684, 7.482], [5.491, 1.182, 6.319], [3.295, 0.484, 12.979], [0.327, 6.324, 13.527], [4.862, 8.557, 12.061], [6.27, 9.617, 10.036], [7.615, 5.301, 8.724], [2.109, 6.927, 8.462], [10.08, 1.79, 8.318], [6.237, 6.948, 10.426], [6.416, 6.373, 8.932], [4.412, 10.348, 8.281], [3.906, 3.559, 7.801], [4.159, 0.345, 6.745], [7.949, 2.714, 12.133], [9.598, 6.951, 10.562], [9.396, 4.462, 7.042], [4.811, 2.701, 12.531], [4.461, 0.938, 10.607], [6.806, 7.455, 6.436], [1.114, 6.364, 7.33], [6.284, 1.548, 8.815], [2.072, 2.208, 8.918], [2.573, 7.153, 5.3], [4.028, 4.717, 8.922], [5.128, 5.672, 8.269], [10.322, 2.793, 10.604], [10.129, 8.11, 9.563], [6.64, 1.864, 7.25], [7.368, 5.939, 6.18], [2.839, 4.533, 12.402], [4.835, 9.733, 16.585], [10.301, 3.242, 13.149], [0.099, 10.193, 11.424], [9.496, 8.738, 6.508], [3.752, 9.564, 5.852], [1.523, 3.654, 6.809], [4.569, 1.017, 12.19], [0.635, 1.824, 9.56], [4.511, 4.181, 10.38], [0.493, 5.216, 5.113], [7.462, 8.587, 12.153], [6.892, 3.44, 6.973], [9.743, 0.802, 12.254], [9.544, 8.254, 8.069], [1.056, 6.641, 5.738], [0.505, 3.872, 17.438], [9.664, 9.485, 10.295], [1.1, 0.546, 10.455], [3.296, 7.754, 7.717], [2.926, 1.389, 6.591], [8.011, 1.134, 6.852], [0.683, 9.01, 12.346], [4.37, 4.218, 11.986], [10.473, 7.84, 5.555], [5.292, 7.533, 5.82], [9.605, 1.288, 6.824], [10.063, 10.273, 6.443], [5.407, 0.334, 9.447], [0.107, 3.94, 6.105], [7.954, 8.522, 5.966], [10.096, 2.412, 5.716], [6.789, 5.598, 13.529], [8.814, 4.486, 19.319], [7.458, 9.07, 16.135], [1.961, 3.625, 22.066], [8.68, 0.124, 23.448], [7.394, 3.06, 19.067], [4.679, 7.13, 21.872], [3.434, 0.126, 23.457], [6.094, 1.875, 22.347], [6.941, 4.234, 14.507], [7.116, 9.471, 14.068], [2.261, 0.56, 18.19], [9.931, 3.628, 21.862], [0.596, 1.875, 20.08], [9.93, 0.127, 21.866], [4.73, 1.879, 23.824], [5.894, 8.906, 20.25], [4.679, 0.13, 21.87], [0.847, 5.376, 22.348], [0.908, 9.022, 20.27], [5.436, 5.757, 16.472], [8.403, 1.32, 19.098], [9.928, 7.127, 21.862], [1.96, 7.128, 22.067], [3.264, 10.255, 16.588], [9.978, 1.878, 23.822], [7.538, 8.877, 23.871], [7.537, 5.372, 23.876], [5.841, 3.807, 16.348], [6.094, 8.876, 22.35], [3.497, 1.619, 19.505], [5.62, 0.15, 17.731], [2.287, 1.876, 23.883], [8.984, 6.707, 18.922], [9.828, -0.048, 19.675], [4.983, 8.162, 17.107], [2.288, 8.877, 23.882], [3.014, 4.782, 16.776], [3.432, 7.126, 23.459], [7.209, 0.126, 22.056], [4.68, 3.633, 21.872], [1.959, 0.126, 22.069], [0.367, 0.065, 17.989], [0.847, 1.876, 22.351], [2.358, 4.159, 19.547], [5.332, 7.05, 19.691], [5.707, 5.194, 20.294], [9.979, 8.872, 23.822], [8.683, 7.122, 23.448], [0.402, 3.814, 19.401], [7.536, 1.874, 23.871], [4.947, 0.129, 19.694], [3.45, 6.733, 16.577], [0.846, 8.875, 22.35], [6.987, 7.226, 16.486], [7.21, 3.626, 22.057], [6.984, 6.812, 18.589], [7.524, 3.003, 17.094], [6.028, 0.56, 12.789], [7.206, 7.124, 22.064], [3.432, 3.626, 23.458], [9.978, 5.373, 23.819], [8.682, 3.623, 23.447], [3.543, 6.687, 19.002], [5.967, 1.958, 20.243], [4.729, 5.377, 23.834], [9.023, 8.449, 14.152], [2.286, 5.377, 23.878], [4.159, 3.507, 19.845], [0.44, 6.036, 19.682], [6.653, 6.932, 14.492], [4.731, 8.878, 23.828], [6.092, 5.374, 22.355], [3.231, 1.45, 14.939], [8.976, 6.734, 16.971], [7.915, 0.64, 16.86], [0.226, 7.607, 15.475], [1.732, 3.522, 14.969], [1.643, 7.526, 17.345], [5.403, 5.238, 12.711], [9.274, 7.397, 12.464], [5.273, 2.34, 15.177], [7.808, 0.824, 14.637], [2.927, 8.639, 12.992], [1.155, 4.579, 13.386], [6.786, 2.26, 13.671], [5.265, 9.797, 15.041], [1.797, 7.576, 19.295], [5.393, 3.533, 18.296], [3.305, 9.567, 19.183], [9.011, 8.674, 19.245], [2.726, 7.288, 14.915], [2.44, 2.196, 17.003]]}, "run_times": ["melt and quench of 2 cells with the learned potential PET-MAD, 64 runs (164 atoms): 2,916 to 5,098 s each on 4 vCPUs (AMD EPYC, Intel Xeon).", "r²SCAN relaxation, 128 runs (164 atoms): 119 to 1,020 s each on 16 vCPUs (AMD EPYC, Intel Xeon).", "HSE06 single point, 2 runs (164 atoms): 821 to 843 s each on 16 vCPUs (Intel Xeon)."]}